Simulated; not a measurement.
{"formula": "SrCa2Pd2Pt7", "space_group": "R-3m", "property": "Bader charges", "method": {"name": "r²SCAN, with Bader's analysis of the density", "program": "our DFT code", "known_error": "In our tests on over 100 crystals, our DFT code's and VASP's mean charges of an element differed by 0.01 e in the median, and by about 0.3 e at most, in perchlorates, where our DFT code's match a calculation with all the electrons."}, "notes": ["A Bader charge is not an oxidation state: in a salt it's usually smaller, and in an alloy it also counts how the atoms share the space.", "Our own script averages the atoms' charges, and gives any maximum of the density on a bond between two like atoms of a non-metal or metalloid to those atoms.", "Electrons between the atoms, as in an electride, count as an atom's unless the density has a maximum there.", "The values leave out spin–orbit coupling."], "values": {"mean_charges_e": {"Sr": 1.45, "Ca": 1.43, "Pd": -0.18, "Pt": -0.56}, "mean_basin_volumes_Å3": {"Sr": 17.2, "Ca": 12.6, "Pd": 17.3, "Pt": 20.8}}, "structure": {"cell": {"a": 5.396, "c": 26.492}, "sites": [["Sr", "3a", 0, 0, 0], ["Ca", "6c", 0, 0, 0.1414], ["Pd", "6c", 0, 0, 0.332], ["Pt", "3b", 0, 0, 0.5], ["Pt", "18h", 0.1651, 0.8349, 0.248]], "relaxed_in": "r²SCAN", "starting_structure": "a calculated one from the Open Quantum Materials Database"}, "ground_state": {"method": "r²SCAN", "program": "our DFT code", "energy_above_hull_meV_per_atom": 0, "magnetic_order": "none"}, "repeats": [{"of": "Bader's analysis", "report": ["The program critic2 divided VASP's r²SCAN density of our DFT code's structure among the atoms by Bader's method.", "Bader charges, in e, as each element's mean: Sr +1.44, Ca +1.42, Pd −0.19 and Pt −0.56."]}], "run_times": {"this_property": ["Our DFT code, r²SCAN single point with Bader charges (12 atoms, 500 k-points): 40 s on 4 vCPUs (AMD EPYC)."]}}